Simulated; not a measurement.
{"formula": "SrIrN", "space_group": "P4_2/mmc", "property": "Mössbauer parameters", "of": {"nucleus": "193Ir"}, "method": {"name": "r²SCAN", "program": "dft", "known_error": "These runs use's own PAW data, which differ from the ground state's."}, "notes": ["Spin–orbit coupling is left out, which can move the gradients at and beside Ir. In our tests it moved some heavy elements' by next to nothing, and Bi's in Bi₂Se₃ by over half."], "structure": {"cell": {"a": 3.752, "c": 7.915}, "sites": [["Sr", "2e", 0, 0, 0.25], ["Ir", "2b", 0.5, 0.5, 0], ["N", "2c", 0, 0.5, 0]], "relaxed_in": "r²SCAN", "starting_structure": "a calculated one from the Alexandria database"}, "values": {"sites": {"Ir": {"isomer_shift_mm_per_s": 1.88, "quadrupole_splitting_mm_per_s": -8.61, "Vzz_1e21_V_per_m2": -55.8, "asymmetry": 0.05, "Vzz_axis": "at right angles to c (towards a neighbouring N)"}}}, "ground_state": {"method": "r²SCAN", "program": "dft", "energy_above_hull_meV_per_atom": 0, "magnetic_order": "none"}, "notes_on_the_results": {"notes": ["The parameters are for atoms at rest. Velocities are for the γ ray of 73 keV. The splitting has the sign of eQVzz, for the ground level's tabulated quadrupole moment Q of +751 mb (Stone, IAEA, INDC(NDS)-0833, 2021).", "By Löwdin's projections in the DFT code, Ir's d orbitals hold 7.75 electrons, and dxy + dx²−y² − (dxz + dyz)/2 − dz² is +1.02, with z along the axis of Vzz. These counts move charge from anions to cations, so they compare only between sites with like neighbours, and to about 0.03 electron. A positive imbalance makes Vzz more positive, but uneven p orbitals, which aren't counted, often outweigh it.", "The isomer shift is against Ir metal, from the density at the nucleus by a straight line that is fitted to the measured shifts of 7 sites. So few sites make the known error itself unsure, and five of them are complex ions, which we calculated in salts of our own choice."]}, "run_times": {"this_property": ["r²SCAN single point with electric field gradients (6 atoms, 3,388 k-points): 32 s on 4 vCPUs (Intel Xeon).", "r²SCAN single point with electric field gradients on a coarser k-mesh as a check (6 atoms, 1,620 k-points): 18 s on 4 vCPUs (Intel Xeon).", "r²SCAN single point (6 atoms, 784 k-points): 13 s on 4 vCPUs (AMD EPYC).", "Together these used 4.2 vCPU-minutes."]}}